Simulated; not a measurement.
{"formula": "BaSrMgAs2", "space_group": "Cmc2_1", "property": "relaxed structure and formation energy", "method": {"name": "r²SCAN+rVV10", "program": "dft", "known_error": "On compounds with a large volume per atom in our tests, it missed measured formation enthalpies by 0.06 eV per atom and volumes by 1.7% on average. Its competing phases and elements may have used any of our builds. Put on one zero, their energies agreed within 0.13 meV per atom in nine of ten, but about one magnetic run in fifty ended in another state."}, "notes": ["A learned potential took the relaxation's first steps, and DFT finished it. No distortion of lower symmetry was looked for, except any that an order of spins or orbitals brings, so the crystal may be unstable against one.", "The hull is built from a list of measured and predicted phases of these elements, in the same method. Most of those were relaxed by a learned potential and then loosely by DFT, which in a few left the potential's cell as it was.", "A label such as As1 counts that element's sites, in the structure's order.", "Our list of phases has no other structure of this formula, so none was compared.", "The gap in r²SCAN+rVV10 is typically 20 to 30% too narrow, by our tests."], "values": {"formation_energy_eV_per_atom": -1.301, "energy_above_hull_meV_per_atom": 0, "cohesive_energy_eV_per_atom": 3.72, "band_gap_eV": 1.25, "gap_is_direct": false, "least_direct_gap_eV": 1.44, "density_g_per_cm3": 4.4, "volume_Å3_per_atom": 30.14, "magnetic_order": "none", "dimensions_of_bonding": 3, "is_polar": true, "nearest_neighbours_Å": {"Mg–As": 2.67, "Sr–As": 3.06, "Ba–As": 3.26}, "neighbours": {"Ba": "5 As (1 at 3.26, 2 at 3.31 and 2 at 3.42 Å) [distorted BaAs₅ square pyramid]", "Sr": "5 As (1 at 3.06, 2 at 3.16 and 2 at 3.21 Å) [SrAs₅ square pyramid; 1 more As at 3.89 Å]", "Mg": "4 As (2 at 2.67, 1 at 2.79 and 1 at 2.82 Å) [MgAs₄ tetrahedron, angles 100 to 116°]", "As1": "2 Mg at 2.67 Å (116° apart), 1 Sr at 3.06 Å and 3 Ba (1 at 3.26 and 2 at 3.31 Å)", "As2": "2 Mg at 2.79 and 2.82 Å (125° apart), 4 Sr (2 at 3.16 and 2 at 3.21 Å) and 2 Ba at 3.42 Å"}, "shortest_distances_of_other_pairs_Å": {"Sr–Mg": 3.35, "Ba–Mg": 3.81, "Ba–Sr": 3.84, "Sr–Sr": 3.96}, "lowest_mixture_of_other_formulas": [{"formula": "Ba2MgAs2", "space_group": "Ibam", "share_of_atoms": 0.5, "formation_energy_eV_per_atom": -1.275, "structure_is_by_analogy": true}, {"formula": "Sr2MgAs2", "space_group": "Cmc2_1", "share_of_atoms": 0.5, "formation_energy_eV_per_atom": -1.281, "structure_is_from": "OQMD"}], "energy_above_that_mixture_meV_per_atom": -23}, "structure": {"cell": {"a": 4.53, "b": 17.522, "c": 7.593}, "sites": [["Ba", "4a", 0, 0.2026, 0], ["Sr", "4a", 0, 0.0322, 0.3169], ["Mg", "4a", 0, 0.4079, 0.1643], ["As", "4a", 0, 0.1644, 0.5801], ["As", "4a", 0, 0.4435, 0.522]], "relaxed_in": "r²SCAN+rVV10", "before_relaxation": {"source": "a calculated one, made by putting other elements into a structure from the Materials Project or the Crystallography Open Database and relaxing it with the learned potential PET-OMat", "space_group": "Cmc2_1", "cell": {"a": 4.576, "b": 17.617, "c": 7.746}, "sites": [["Ba", "4a", 0, 0.2032, 0], ["Sr", "4a", 0, 0.0324, 0.3266], ["Mg", "4a", 0, 0.4087, 0.1715], ["As", "4a", 0, 0.1645, 0.5875], ["As", "4a", 0, 0.4429, 0.5303]]}}, "notes_on_the_results": {"notes": ["Through its 5 As, Ba shares edges with 2 Ba, 2 Sr and 3 Mg, and corners with 4 Ba (Ba–As–Ba 92°), 7 Sr and 4 Mg. Through its 5 As, Sr shares edges with 2 Ba, 4 Sr and 4 Mg, and corners with 7 Ba, 4 Sr (Sr–As–Sr 142°) and 2 Mg. Through its 4 As, Mg shares edges with 3 Ba and 4 Sr, and corners with 4 Ba, 2 Sr and 4 Mg (Mg–As–Mg 116 to 125°).", "The formation energy is relative to bcc Ba, fcc Sr (ferromagnetic in r²SCAN+rVV10, unlike the real metal; the moments lower that metal by about 8 meV per Sr atom), hcp Mg and grey As.", "The relaxed crystal is itself among the listed phases, one built by analogy with a form of BaCaMgAs₂.", "No moments survive from a start with parallel spins.", "The band gap is indirect, from Γ to the zone-boundary point k = (0, 1, 0). The least direct gap lies at the zone-boundary point k = (0, 1, 0). Here k is in the reciprocal axes of the conventional cell."]}, "run_times": {"relaxation_and_ground_state": ["The learned potential PET-MAD, first guess at the structure, which DFT may not use (10 atoms): 9 s on 4 vCPUs (Intel Xeon).", "r²SCAN+rVV10 single point, 2 runs (10 atoms): 18 s (36 k-points, spin-polarised) and 20 s (160 k-points) on 4 vCPUs (AMD EPYC).", "r²SCAN+rVV10 relaxation (10 atoms, 36 k-points, 5 steps): 18 s on 4 vCPUs (AMD EPYC).", "r²SCAN+rVV10 single point with band energies (10 atoms, 36 k-points, bands at 62 k-points): 11 s on 16 vCPUs (AMD EPYC).", "r²SCAN+rVV10 single point with band energies, 2 runs (10 atoms, 36 k-points): 15 s (bands at 17 k-points) and 17 s (bands at 19 k-points) on 4 vCPUs (AMD EPYC).", "Together these used 9.4 vCPU-minutes."]}}